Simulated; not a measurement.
{"formula": "Sr2RuRhSi2", "space_group": "P-4m2", "property": "plasma frequency and Fermi velocity", "method": {"name": "r²SCAN", "program": "The DFT code and BoltzTraP2 26.3.1", "known_error": "In our tests on 28 metals, its plasma frequencies missed the measured ones by 13% in the median and were mostly too high, most of all in the magnets Fe and FeSn, at 1.7 and 2.6 times the measured."}, "notes": ["BoltzTraP2 interpolated the bands from 140 irreducible k-points. The sums over the Fermi surface are at 300 K, without spin–orbit coupling. The plasma frequency is Drude's, unscreened. All electrons are taken to have one mean free path λ, which isn't calculated. Correlations that make electrons heavier are left out.", "These are the figures of the magnetic order that is given, and can change much with that order."], "caution": "The crystal's structure or ground state is in some doubt; see the notes after the results.", "structure": {"cell": {"a": 4.175, "c": 8.55}, "sites": [["Sr", "2g", 0, 0.5, 0.2993], ["Ru", "1a", 0, 0, 0], ["Rh", "1b", 0.5, 0.5, 0], ["Si", "2g", 0, 0.5, 0.8684]], "relaxed_in": "r²SCAN", "starting_structure": "a calculated one from the Open Quantum Materials Database"}, "values": {"plasma_frequency_eV": 2.94, "rms_fermi_velocity_1e5_m_per_s": 4.57, "resistivity_times_mean_free_path_1e-16_ohm_m2": 27.1, "lowest_plasma_frequency_eV": 2.85, "highest_plasma_frequency_eV": 3.12, "resistivity_times_mean_free_path_along_best_axis_1e-16_ohm_m2": 25.3, "resistivity_times_mean_free_path_along_worst_axis_1e-16_ohm_m2": 28.1, "spin_polarisation_of_current_percent": 51}, "ground_state": {"method": "r²SCAN", "program": "dft", "energy_above_hull_meV_per_atom": 0, "magnetic_order": "ferromagnetic"}, "notes_on_the_results": {"notes": ["The plasma frequency is 2.85 eV in the ab plane and 3.12 along c, with a root mean square of 2.94.", "The resistivity times λ is 28.1 × 10⁻¹⁶ Ω m² in the ab plane and 25.3 along c, with a harmonic mean of 27.1.", "The mean plasma frequency is 2.56 eV for the majority spin and 1.45 eV for the minority spin, which add in squares. In these sums the two spins have 0.24 and 0.15 states per eV and atom, with root-mean-square velocities of 5.07 and 3.64 × 10⁵ m/s. With one relaxation time, the current's spin polarisation is 51%, in favour of the majority spin.", "The remaining notes are on the crystal's structure and ground state.", "DFT often gives a metal weak moments that the real one lacks, so this one's may not be real."]}, "run_times": {"this_property": ["r²SCAN single point with band energies, 3 runs (6 atoms, 576 k-points, spin-polarised): from 17 s (bands at 60 k-points) to 1.8 min (bands at 320 k-points) on 16 vCPUs (AMD EPYC), summing to 2.4 min.", "BoltzTraP2, band interpolation and Boltzmann transport, 2 runs (6 atoms, 9 bands): 4 s (60 irreducible k-points) and 4 s (140 irreducible k-points) on 4 vCPUs (AMD EPYC).", "Together these used 39 vCPU-minutes."]}}